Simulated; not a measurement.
{"formula": "KNH2SO3", "space_group": "Pbcm", "property": "orbital make-up of the electronic states", "method": {"name": "r²SCAN, with Löwdin's projections of the states", "program": "our DFT code", "known_error": "In our tests on 61 crystals, our DFT code and VASP agreed within 0.05 eV on a centre and 1 point on a share nine times in ten, but another choice of orbitals often changes a share by 10 to 60% of itself, and typically moves a centre by 0.1 eV, or by 0.3 for an early metal's d and 0.7 for a metal's p."}, "notes": ["Our DFT code projects the states on free atoms' orbitals, made orthogonal by Löwdin's method, and our own script averages over energy, so counts and shares are approximate.", "A shell's centre is the mean energy of the middle 80% of its filled states, over all its element's atoms, and its marks are the means around their 10% and 90% points. Its count includes its share of the bonds, so a formally empty shell has one too.", "What a shell has below the lowest energy that is counted, as in the 2s bands of N, O and F, is left out, so its count can be short.", "Energies are from the valence-band top, and states are counted down to −12 eV, or −17 for K 3p. A shell may have gaps between its marks, so its centre is a mean and needn't be a level. Weight in a distant band can pull a mark far out, and the centre too.", "The shares of the highest filled and the lowest empty state are means over any states that are degenerate with them. Those within 0.3 eV can differ, since a flatter band nearby can outweigh that state.", "The remaining notes are on the crystal's structure and ground state.", "The gap in r²SCAN is typically 20 to 30% too narrow, by our tests."], "caution": "Some of these results are doubtful; see the notes after them.", "values": {"filled_shells": {"K 3p": {"electrons_per_atom": 6.0, "centre_eV": -10.99, "lower_mark_eV": -11.1, "upper_mark_eV": -10.9}, "N 2p": {"electrons_per_atom": 4.3, "centre_eV": -4.07, "lower_mark_eV": -8.2, "upper_mark_eV": -0.2}, "H 1s": {"electrons_per_atom": 0.5, "centre_eV": -6.75, "lower_mark_eV": -9.2, "upper_mark_eV": -3.5}, "S 3p": {"electrons_per_atom": 1.3, "centre_eV": -6.08, "lower_mark_eV": -7.9, "upper_mark_eV": -4.0}, "O 2p": {"electrons_per_atom": 4.9, "centre_eV": -2.54, "lower_mark_eV": -6.2, "upper_mark_eV": -0.3}}, "shares_within_0.3_eV_of_the_valence_band_top_percent": {"O 2p": 76, "N 2p": 22, "the rest": 2}, "shares_within_0.3_eV_of_the_conduction_band_bottom_percent": {"H 1s": 7, "O 2p": 2, "N 2p": 1, "S 3p": 1, "the rest": 89}, "shares_of_the_highest_filled_state_percent": {"O 2p": 50, "N 2p": 46, "the rest": 4}, "shares_of_the_lowest_empty_state_percent": {"H 1s": 6, "O 2p": 1, "the rest": 91}}, "structure": {"cell": {"a": 5.915, "b": 8.299, "c": 8.194}, "sites": [["K", "4c", 0.1528, 0.25, 0], ["N", "4d", 0.2122, 0.6801, 0.25], ["H", "8e", 0.2638, 0.6185, 0.1489], ["S", "4d", 0.328, 0.8622, 0.25], ["O", "4d", 0.4252, 0.3472, 0.25], ["O", "8e", 0.2421, 0.5636, 0.6005]], "relaxed_in": "r²SCAN", "starting_structure": "a calculated one from the Materials Project"}, "ground_state": {"method": "r²SCAN", "program": "our DFT code", "energy_above_hull_meV_per_atom": 69, "magnetic_order": "none"}, "notes_on_the_results": {"notes": ["The highest energy at which K 3p holds most of the states is −10.87 eV, and the next band begins 1.25 eV above that.", "The rest of the states lies in shells that aren't named, such as most elements' outer s, or in no orbital, as between the atoms. At the conduction-band bottom it is so large that the named shells are a poor description. Most metals' empty p shells aren't projected on, so their neighbours' counts and shares take in part of that weight."]}, "run_times": {"this_property": ["Our DFT code, r²SCAN single point with density of states (32 atoms, 45 k-points, 490-point k-mesh for the density of states): 30 s on 16 vCPUs (AMD EPYC)."]}}